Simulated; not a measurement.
{"formula": "MgCrSn4", "space_group": "I4/mcm", "property": "Mössbauer parameters", "of": {"nucleus": "119Sn"}, "method": {"name": "r²SCAN", "program": "dft", "known_error": "In our tests its isomer shifts missed 27 measured ones by 0.12 mm/s on average, and its splittings were typically a quarter off, and too large for tin(II)."}, "notes": ["The parameters are for atoms at rest. Velocities are for the γ ray of 23.87 keV. The splitting has the sign of eQVzz, for the excited level's tabulated quadrupole moment Q of −132 mb (Stone, IAEA, INDC(NDS)-0833, 2021).", "The hyperfine field rests on the calculated magnetic order, leaves out its orbital and dipolar parts, and isn't given as a value. At Sb in Pd₂MnSb it was 15% too large (Phys. Rev. C 13, OSTI 7362589).", "The isomer shift is against CaSnO₃ or SnO₂, from the density at the nucleus by a straight line that is fitted to the measured shifts of 27 sites. How well it ranks similar crystals hasn't been tested.", "Spin–orbit coupling is left out, which can move the gradients at and beside Sn. In our tests it moved some heavy elements' by next to nothing, and Bi's in Bi₂Se₃ by over half.", "The gradients are those of the magnetic state, whose order, uneven filling of the orbitals or slight distortion can give a site a gradient or an asymmetry that the structure's symmetry forbids.", "The remaining notes are on the crystal's structure and ground state.", "r²SCAN puts the magnetic metals Cr, Fe and Co too low in energy beside many of their compounds, so one that has been made can seem unstable, most of all where that element is among its competing phases. r²SCAN puts grey tin, the reference for Sn, about 0.1 eV per atom too far below white tin, the metal (against the real difference in Mehl et al., arXiv:2010.07168). So a metal's formation energy can be about 0.1 eV too high for each Sn atom, as our fit to measured intermetallics also finds, with a wide scatter. That changes its energy above the hull only where elemental Sn is a competing phase.", "r²SCAN can give a metal moments that are too large, or that the real one lacks, and can choose the wrong order."], "values": {"sites": {"Sn": {"isomer_shift_mm_per_s": 2.39, "quadrupole_splitting_mm_per_s": 0.98, "Vzz_1e21_V_per_m2": -11.8, "asymmetry": 0.22, "Vzz_axis": "at right angles to c", "contact_hyperfine_field_T": null}}}, "structure": {"cell": {"a": 6.898, "c": 11.718}, "sites": [["Mg", "4c", 0, 0, 0], ["Cr", "4a", 0, 0, 0.25], ["Sn", "16l", 0.1561, 0.6561, 0.1361]], "relaxed_in": "r²SCAN", "starting_structure": "a calculated one from the Alexandria database"}, "ground_state": {"method": "r²SCAN", "program": "dft", "energy_above_hull_meV_per_atom": 108, "magnetic_order": "antiferromagnetic"}, "notes_on_the_results": {"notes": ["At Sn the calculation gives a contact hyperfine field of size 25.6 T.", "By Löwdin's projections, Sn's valence shell holds 1.60 s and 2.75 p electrons, of which the p orbital along the axis of Vzz holds 1.07 electrons, and the two across it 0.84 each on average. These counts move charge from anions to cations, so they compare only between sites with like neighbours, and to about 0.03 electron. In our tests such counts followed large changes of a gradient, but not always those of about 10%. In a few test crystals an s electron was worth about +3.6 mm/s of shift, and a p electron −0.4."]}, "run_times": {"this_property": ["r²SCAN single point with electric field gradients, 2 runs (24 atoms, spin-polarised): 36 s (384 k-points) and 49 s (150 k-points) on 16 vCPUs.", "r²SCAN single point (24 atoms, 150 k-points, spin-polarised): 47 s on 16 vCPUs (Intel Xeon).", "Together these used 35 vCPU-minutes."]}}